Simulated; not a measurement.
{"formula": "SeO2", "space_group": "P4_2/mbc", "property": "relaxed structure and ground state", "method": {"name": "PBEsol", "program": "dft", "in_general": "The crystal is relaxed with density functional theory in a plane-wave PAW code, using PBEsol, a GGA functional, with spin. DFT starts from a learned potential's guess (PET-MAD or PET-OMat) where that lies near the starting structure, and from the starting structure too where the guess goes far. A few collinear magnetic orders are tried wherever a moment survives, and the relaxation keeps the starting symmetry unless such an order lowers it. All this is at 0 K, for perfectly ordered crystals, without zero-point energy, spin–orbit coupling, a Hubbard U or long-range dispersion forces."}, "values": {"volume_Å3_per_atom": 14.77, "density_g_per_cm3": 4.16, "formation_energy_eV_per_atom": -0.754, "band_gap_eV": 3.46, "least_direct_gap_eV": 3.77, "magnetic_order": "none"}, "structure": {"cell": {"a": 8.355, "c": 5.078}, "sites": [["Se", "8h", 0.1342, 0.2075, 0], ["O", "8g", 0.3625, 0.8625, 0.25], ["O", "8h", 0.0598, 0.8256, 0]], "relaxed_in": "PBEsol", "starting_structure": "a measured one from the Crystallography Open Database", "before_relaxation": {"space_group": "P4_2/mbc", "cell": {"a": 8.362, "c": 5.061}, "sites": [["Se", "8h", 0.1337, 0.2102, 0], ["O", "8g", 0.362, 0.862, 0.25], ["O", "8h", 0.0571, 0.8249, 0]]}}, "measured": ["Measured at 286 K: a = 8.362 Å and c = 5.061 Å (Ståhl et al., Zeitschrift für Kristallographie 202, 99, 1992; COD 9008418). The relaxed volume is 0.2% larger. In the measured cell, the relaxed fractional coordinates put every atom within 0.03 Å of its measured place."], "notes_on_the_results": {"notes": ["Relaxed SeO₂: space group P4_2/mbc, 24 atoms in the primitive cell, 14.77 Å³ per atom, 4.16 g/cm³", "Neighbours: Se has 3 O (1 at 1.64 and 2 at 1.81 Å) [SeO₃ trigonal pyramid]. O1 has 2 Se at 1.81 Å (121° apart). O2 has 1 Se at 1.64 Å.", "The strongest bonds, judged by their lengths, form chains, and the shortest contact between those is Se–O at 2.74 Å.", "Formation energy: −0.754 eV per atom, from trigonal Se (space group P3_121) and O₂ molecules.", "Magnetism: no moments survive from a start with parallel spins.", "Band gap (PBEsol): 3.46 eV, indirect, from Z to M. The least direct gap is 3.77 eV, at Z."]}, "run_times": {"this_calculation": ["PBEsol single point (24 atoms, 24 k-points, spin-polarised): 13 s on 4 vCPUs (AMD EPYC).", "PBEsol relaxation (24 atoms, 24 k-points, 9 steps): 22 s on 4 vCPUs (AMD EPYC).", "PBEsol relaxation (24 atoms, 128 k-points, 2 steps): 8 s on 16 vCPUs (AMD EPYC).", "PBEsol single point with band energies, 2 runs (24 atoms, 24 k-points): 10 s (bands at 6 k-points) and 24 s (bands at 38 k-points) on 4 vCPUs (AMD EPYC).", "Together these used 6.7 vCPU-minutes."]}}